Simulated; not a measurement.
{"formula": "Ca4AlN", "space_group": "Cmcm", "property": "orbital make-up of the electronic states", "method": {"name": "r²SCAN+rVV10, with Löwdin's projections of the states", "program": "our DFT code", "known_error": "In our tests on 61 crystals, our DFT code and VASP agreed within 0.05 eV on a centre and 1 point on a share nine times in ten, but another choice of orbitals often changes a share by 10 to 60% of itself, and typically moves a centre by 0.1 eV, or by 0.3 for an early metal's d and 0.7 for a metal's p."}, "notes": ["Our DFT code projects the states on free atoms' orbitals, made orthogonal by Löwdin's method, and our own script averages over energy, so counts and shares are approximate.", "A shell's centre is the mean energy of the middle 80% of its filled states, over all its element's atoms, and its marks are the means around their 10% and 90% points. Its count includes its share of the bonds, so a formally empty shell has one too.", "What a shell has below the lowest energy that is counted, as in the 2s bands of N, O and F, is left out, so its count can be short.", "Energies are from the Fermi level, and states are counted down to −12 eV. A shell may have gaps between its marks, so its centre is a mean and needn't be a level. Weight in a distant band can pull a mark far out, and the centre too.", "Densities of states are of both spins, and are converged to about 5%, except beside narrow peaks and in dips. Those at the Fermi level are averaged over about 0.1 eV, so beside a steep edge they take in its tail.", "The rest of the states lies in shells that aren't named, such as most elements' outer s, or in no orbital, as between the atoms. Most metals' empty p shells aren't projected on, so their neighbours' counts and shares take in part of that weight.", "The empty d shell of Ca is projected on for the shares, and not for the counts.", "The d shell of Ca is wide enough to take in part of the neighbours' states, so its weight at the Fermi level can be too high.", "The remaining notes are on the crystal's structure and ground state.", "r²SCAN+rVV10 can give a metal moments that are too large, or that the real one lacks, and can choose the wrong order."], "caution": "The crystal's structure or ground state is in some doubt; see the notes after the results.", "values": {"filled_shells": {"Al 3p": {"electrons_per_atom": 3.6, "centre_eV": -0.84, "lower_mark_eV": -2.1, "upper_mark_eV": -0.3}, "N 2p": {"electrons_per_atom": 4.9, "centre_eV": -2.31, "lower_mark_eV": -2.9, "upper_mark_eV": -1.3}}, "states_at_the_fermi_level_per_eV_per_atom": 0.36, "mean_states_per_eV_per_atom_in_ranges_from_the_fermi_level": {"−1.5 to 0 eV": 0.59, "−0.3 to 0 eV": 0.39, "0 to 0.3 eV": 0.31, "0 to 1.5 eV": 0.32}, "shares_at_the_fermi_level_percent": {"Ca 3d": 53, "Al 3p": 35, "N 2p": 1, "the rest": 11}, "states_at_the_fermi_level_per_eV_per_atom_of_its_element": {"Ca 3d": 0.29, "Al 3p": 0.76, "N 2p": 0.029}}, "structure": {"cell": {"a": 5.016, "b": 17.777, "c": 6.975}, "sites": [["Ca", "4a", 0, 0, 0], ["Ca", "4c", 0, 0.4143, 0.25], ["Ca", "8f", 0, 0.1825, 0.509], ["Al", "4c", 0, 0.6183, 0.25], ["N", "4c", 0, 0.906, 0.25]], "relaxed_in": "r²SCAN+rVV10", "starting_structure": "a calculated one from the Alexandria database"}, "ground_state": {"method": "r²SCAN+rVV10", "program": "our DFT code", "energy_above_hull_meV_per_atom": 19, "magnetic_order": "ferromagnetic", "kind_of_order_is_decided_in_this_method": false}, "notes_on_the_results": {"notes": ["Within 1.5 eV of the Fermi level the density of states, per eV and atom and averaged over about 0.1 eV, is highest (0.94) at −0.50 eV. It stays above half of that from −0.97 to −0.28 eV. Within 1.5 eV of the Fermi level it is lowest (0.18) at +1.20 eV.", "The remaining notes are on the crystal's structure and ground state.", "The magnetic order is undecided, since no order with opposed spins was tried."]}, "run_times": {"this_property": ["Our DFT code, r²SCAN+rVV10 single point with density of states, 4 runs (12 atoms, 1,960-point k-mesh for the density of states, spin-polarised): from 1.9 min (320 k-points) to 3.3 min (968 k-points) on 16 vCPUs (AMD EPYC), summing to 9.6 min.", "Of these, the runs added for the analysis of the shells (methods run: r²SCAN+rVV10) used 71 vCPU-minutes.", "Of these, the runs added for the analysis of the Fermi level (methods run: r²SCAN+rVV10) used 82 vCPU-minutes.", "A calculation may also rest on runs that weren't added for it."]}}